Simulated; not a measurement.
{"formula": "Yb4AmO(BO3)3", "space_group": "Cm", "property": "electric field gradients and quadrupole couplings", "method": {"name": "r²SCAN", "program": "dft", "known_error": "In our tests on 74 crystals, none a known magnet or with a U, 83 quadrupole couplings lay typically 10% from the measured ones, but small ones can be far off, and in four salts with nearly degenerate d orbitals Fe's Mössbauer splittings were mostly 1.6 to 3 times too large."}, "notes": ["The gradients are for atoms at rest. Vzz is the tensor's principal value of largest size. A coupling is the size of eQVzz/h, for the isotope's tabulated quadrupole moment Q (Stone, IAEA, INDC(NDS)-0833, 2021). A site's number counts its element's sites in the structure's order.", "Spin–orbit coupling is left out, which can move the gradients at and beside Yb and Am. In our tests it moved some heavy elements' by next to nothing, and Bi's in Bi₂Se₃ by over half.", "The remaining notes are on the crystal's structure and ground state.", "Nearly all the compounds of Am from which the hull is built are copies of like elements' compounds, so a missing competing phase is likelier than usual.", "r²SCAN binds trivalent Yb too weakly, by about 0.6 eV for each Yb atom beyond its usual error, and divalent YbCl₂ by 0.4, in our tests against measurement.", "A partly filled 5f shell has several states in r²SCAN, and a calculation can end in one that is up to 0.1 eV per atom above the lowest, with another gap and another ranking of the magnetic orders. In our tests against measurement, r²SCAN bound trivalent americium too weakly, by about 0.8 eV for each Am atom, and tetravalent by 0.4. So it can make americium divalent where it really isn't.", "The ground state's moments on americium are the spins alone, without the orbital moments that spin–orbit coupling brings. In trivalent americium, the usual kind, the orbital moment cancels the spin, so americium may really have no moment.", "r²SCAN can give a metal moments that are too large, or that the real one lacks, and can choose the wrong order."], "caution": "Some of these results are doubtful; see the notes after them.", "values": {"sites": {"Yb1": {"Vzz_1e21_V_per_m2": null}, "Yb2": {"Vzz_1e21_V_per_m2": null}, "Am": {"Vzz_1e21_V_per_m2": null}, "B1": {"Vzz_1e21_V_per_m2": 2.67, "asymmetry": 0.14, "Vzz_axis": "along c", "isotope": "11B", "quadrupole_coupling_size_MHz": 2.62, "highest_NQR_line_MHz": 1.31}, "B2": {"Vzz_1e21_V_per_m2": 2.59, "asymmetry": 0.06, "Vzz_axis": "at 89° to its shortest bond (to O)", "isotope": "11B", "quadrupole_coupling_size_MHz": 2.55, "highest_NQR_line_MHz": 1.27}, "O1": {"Vzz_1e21_V_per_m2": 0.36, "asymmetry": 0.96, "isotope": "17O", "quadrupole_coupling_size_MHz": 0.224, "highest_NQR_line_MHz": 0.06}, "O2": {"Vzz_1e21_V_per_m2": -4.07, "asymmetry": 0.97, "isotope": "17O", "quadrupole_coupling_size_MHz": 2.52, "highest_NQR_line_MHz": 0.67}, "O3": {"Vzz_1e21_V_per_m2": -6.09, "asymmetry": 0.59, "isotope": "17O", "quadrupole_coupling_size_MHz": 3.77, "highest_NQR_line_MHz": 1.07}, "O4": {"Vzz_1e21_V_per_m2": -5.73, "asymmetry": 0.65, "isotope": "17O", "quadrupole_coupling_size_MHz": 3.55, "highest_NQR_line_MHz": 0.994}, "O5": {"Vzz_1e21_V_per_m2": -5.57, "asymmetry": 0.7, "isotope": "17O", "quadrupole_coupling_size_MHz": 3.45, "highest_NQR_line_MHz": 0.959}, "O6": {"Vzz_1e21_V_per_m2": -5.5, "asymmetry": 0.88, "isotope": "17O", "quadrupole_coupling_size_MHz": 3.41, "highest_NQR_line_MHz": 0.918}}}, "structure": {"cell": {"a": 8.288, "b": 15.999, "c": 3.576, "beta": 100.39}, "sites": [["Yb", "4b", 0, 0.1154, 0], ["Yb", "4b", 0.1136, 0.3304, 0.3395], ["Am", "2a", 0.3423, 0, 0.6652], ["B", "2a", 0.744, 0, 0.383], ["B", "4b", 0.2925, 0.203, 0.7509], ["O", "2a", 0.1529, 0, 0.0831], ["O", "2a", 0.5762, 0, 0.2941], ["O", "4b", 0.1419, 0.1785, 0.5439], ["O", "4b", 0.3287, 0.4251, 0.4286], ["O", "4b", 0.2977, 0.2789, 0.9344], ["O", "4b", 0.4308, 0.154, 0.765]], "relaxed_in": "r²SCAN", "starting_structure": "a guess, made by putting other elements into another crystal's structure, with its cell estimated from like compounds, by learned potentials and a fit to DFT's volumes"}, "ground_state": {"method": "r²SCAN", "program": "dft", "energy_above_hull_meV_per_atom": 6, "magnetic_order": "ferrimagnetic"}, "notes_on_the_results": {"notes": ["In 10²¹ V/m², Vzz comes out as +13.2 (asymmetry 0.38) at Yb1, +13.0 (asymmetry 0.39) at Yb2 and +21.4 (asymmetry 0.85) at Am. That isn't given as a value, since the f shell may be partly filled, and this calculation can't be relied on for which of its orbitals are filled.", "By Löwdin's projections, B1's p orbital along the axis of Vzz holds 0.54 electrons, and the two across it 0.65 each on average; B2's p orbital along the axis of Vzz holds 0.55 electrons, and the two across it 0.64 each on average. These counts move charge from anions to cations, so they compare only between sites with like neighbours, and to about 0.03 electron. In our tests an imbalance of under 0.2 electron followed the gradient poorly.", "At O1, O2, O3, O4, O5 and O6, a coarser mesh of k-points may change the gradient by up to a quarter, or by 0.04 × 10²¹ V/m² where it is small.", "The gradients are those of the magnetic state, whose order, uneven filling of the orbitals or slight distortion can give a site a gradient or an asymmetry that the structure's symmetry forbids. Where it makes a site's atoms differ, the largest is given. Vzz runs from +12.6 to +13.0 at Yb2. An NQR line leaves out the hyperfine field of that order, which would split it.", "Where the asymmetry is near 1, Vzz's sign and axis say little.", "The remaining notes are on the crystal's structure and ground state.", "r²SCAN puts ytterbium's filled 4f states too high, which often closes a gap, and then makes its magnetic order unreliable. In that functional the crystal's electrons nearly fill whole bands, so the real one may well be a semiconductor. r²SCAN puts the filled 5f levels of americium too high and the empty ones too low, which can close a gap, and then makes its magnetic order unreliable. Such salts are usually insulators, so the real crystal may well have a gap.", "Spin–orbit coupling takes the ground state's density of states at the Fermi level from 0.90 to 1.52 per eV per atom. So large a change may come from a sharp peak, and is then unreliable."]}, "run_times": {"this_property": ["r²SCAN single point with electric field gradients, with its SCF unconverged, 4 runs (36 atoms, spin-polarised): from 16 min (120 k-points) to 42 min (220 k-points) on 16 vCPUs, summing to 1.7 h.", "r²SCAN single point with electric field gradients, 4 runs (36 atoms, spin-polarised): from 11 min (120 k-points) to 33 min (220 k-points) on 32 vCPUs, summing to 85 min.", "r²SCAN single point with electric field gradients, 2 runs (36 atoms, spin-polarised): 12 min (120 k-points) and 19 min (220 k-points) on 16 vCPUs (Intel Xeon).", "r²SCAN single point (36 atoms, 216 k-points, spin-polarised): 33 min on 16 vCPUs (Intel Xeon).", "Together these used 90 vCPU-hours."]}}